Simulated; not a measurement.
{"subject": "InGaZnO₄ with Al on 4% of the Zn sites (4.9×10²⁰ cm⁻³)", "series": ["Dopants on 4% of the Zn sites of InGaZnO₄ (4.9×10²⁰ cm⁻³)", "Al on Zn in InGaZnO₄"], "host": {"name": "InGaZnO₄", "space_group": "R3m", "conventional_vectors_ang": {"a": [-1.655, 2.867, 0.0], "b": [3.311, 0.0, 0.0], "c": [0.0, 0.0, -25.765]}, "about": "Its lattice was relaxed beforehand in our DFT code, with r²SCAN. It's a crystal with its Ga and Zn in separate layers. Real IGZO has those mixed, and in transistors is mostly amorphous.", "conduction_edge_at": "Γ", "valence_edge_at": "0.33 of the way from Γ to Z"}, "cell": {"about": "One neutral dopant in a periodic cell with the undoped lattice, so the dopants form an ordered array, all of them substitutional, with no pairs, clusters or compensating defects. It doesn't show whether so much can be dissolved, or how much of it would be active in a real sample. In particular, one neutral dopant can't form a negative DX centre by taking another's electron.", "formula": "Zn24In25Ga25O100Al", "nearest_dopants_apart_ang": 12.8, "vectors_ang": [[0.0, -9.557, -8.588], [8.277, -4.779, 8.588], [-8.277, -4.779, 8.588]]}, "structure": {"method": "r²SCAN in VASP 6.6.1 (our patched build), on a k-mesh of 3×3×3, through Γ, with our own optimiser. PBEsol first relaxed 6 starts with no symmetry in a cell of 63 atoms: the dopant on its site, with its neighbours moved out or in, with a bond broken in either of two ways, and shaken. r²SCAN then relaxed the lowest few there, each with the symmetry that it nearly had, and the best once more with no symmetry and a bond stretched. The lowest, and up to three others that might be lower at this concentration, were then relaxed in this cell. A form with less symmetry is taken only if it's lower by about 0.03 eV. In r²SCAN, a dopant whose valence differs from the replaced atom's began with a moment, and unless one is given lost it, or was lower without it. A hybrid's own relaxation, which wasn't run, might trap a carrier that this leaves free.", "site": "Zn site, beside 4 O", "point_group": "3m", "keeps_the_site's_symmetry": true, "dopant's_move_ang": 0.01, "bonds_ang": ["O 1.808", "O 1.808", "O 1.808", "O 1.812"], "the_replaced_atom's_bonds_ang": ["O 1.969", "O 1.993", "O 1.993", "O 1.993"], "atoms_near_the_dopant_ang": ["Al 0.000 0.000 0.000", "O 0.000 1.743 0.479", "O -1.509 -0.871 0.479", "O 1.509 -0.871 0.479", "O 0.000 0.000 -1.812", "O 0.000 0.000 2.465", "Ga 0.000 1.901 2.556", "Ga -1.646 -0.951 2.556", "Ga 1.647 -0.951 2.556", "Zn 3.311 0.003 -0.011", "Zn -3.311 0.003 -0.011", "Zn -1.653 -2.868 -0.011", "Zn 1.653 -2.868 -0.011", "Zn 1.657 2.866 -0.011", "Zn -1.657 2.866 -0.011", "In 0.000 1.922 -3.019", "In -1.664 -0.961 -3.019", "In 1.664 -0.961 -3.019", "O 0.000 -3.817 0.544", "O -3.306 1.909 0.544", "O 3.306 1.909 0.544", "O 3.313 -0.001 -1.978", "O -3.313 -0.001 -1.978", "O -1.657 -2.869 -1.978", "O 1.657 -2.869 -1.978", "O 1.656 2.870 -1.978", "O -1.656 2.870 -1.978", "O -1.661 -2.835 2.448", "O 1.661 -2.835 2.448", "O -1.625 2.856 2.448", "O 1.625 2.856 2.448", "O -3.285 -0.021 2.448", "O 3.286 -0.021 2.448"]}, "lattice_strain": {"method": "r²SCAN in VASP 6.6.1 (our patched build): the doped cell's stress, less the undoped cell's and corrected for the plane waves' cutoff and the forces left on its atoms, over the host's stiffness. This is the strain that would free the cell, to first order, averaged over the dopant's orientations. It includes the free carriers' own effect. The bands below are at the undoped lattice, and the gap's further change is the undoped host's under this strain, in r²SCAN.", "known_error": "Against measured lattices, for 17 dopants in Si, Ge, diamond, GaAs, GaSb and two oxides, the median error in the strain over the dopants' density was 0.25 Å³, or 9%, with every sign right, which passed our check. In those oxides, Nb's in SrTiO₃ was 1% too large, and Sn's in In₂O₃ 37% too small. It has no layered host.", "mean_linear_strain_percent": 0.008, "by_axis_percent": {"across c": 0.031, "along c": -0.037}, "linear_strain_over_the_dopants'_density_ang3": 0.16, "gap's_further_change_eV": 0.0}, "bands": {"method": "Each method is a self-consistent run in VASP 6.6.1 (our patched build) on the structure above, with a Gaussian smearing of 0.08 eV and no spin–orbit coupling. Our own script unfolds its orbitals by projecting them on the host's Bloch states. A doped cell's band edge is where most of the weight of the host's edge state has gone, so the dopant's own states may lie in the gap beyond it. Where the dopant splits degenerate states, an edge or valley is the mean of those that fold onto one k-point of the cell. Changes are from the same cell with no dopant, and an edge's own shift is against the mean potential at the cores of the host's atoms beyond the dopant's neighbours. A share on an atom is that of the weight within all the atoms' spheres. Carriers count as free where over half of their orbital (or 35%, if that gives a whole number of them) lies on the host's few states nearest the edge, or nearly all on its nearest dozen, and the edge itself holds some. Two filled orbitals that share one such state evenly count as one. The plane waves reach 430 eV, with the PAW files Al_GW, Ga_d_GW, In_d_GW, O_GW and Zn_GW. The undoped host's Fermi surface for that many carriers comes from fine k-meshes of its primitive cell, in the same method, at 0 K, and gives the rigid bands' values. The unfolded band's shift and slope at one pair of k-points then give the values with the dopant, and those with the same carriers in a uniform background in its place. Those points lie away from the array's Bragg planes, on HSE06's surface for the nearest of 0.5, 1, 2 or 3 carriers in the cell. An ordered array also slows an orbital just by mixing in the host's states that it folds nearby, as a random alloy wouldn't. So the slope is divided by that which the same mixture of up to 14 of the nearest would have in the rigid bands. The Fermi level and the edges keep the array's repulsion between those states, except among nearly level ones, whose mean is taken. The optical mass is ne²/ε₀ωp², with ωp unscreened, so a measured plasma edge lies lower by about √ε∞. It has no enhancement by phonons. None of these functionals has the carriers' dynamical screening, which narrows a real doped crystal's gap, and only the hybrid has part of their exchange. The absorption edge is the lowest vertical transition that the carriers don't block, whether or not it's allowed, with no excitons or band tails. The band that holds no carriers is taken to shift as its edge does. The array folds host states near the conduction edge onto each other, and the dopant's self-consistent potential mixes them. The scattering potential is the root-mean-square matrix element between those that first become nearly level, about 0.80 eV from the edge and 0.50 Å⁻¹ apart, times the cell's volume. Where a second band is nearly level at the same wavevector, the mean includes the element with it too, which may be zero by symmetry. In the Born approximation the rate of scattering between them goes as its square. It isn't a mobility, and says nothing of scattering between other states. It's left out where the dopant mixes them strongly with further levels.", "known_error": "The masses missed our check against measured plasma energies: for 10 pairs of host and dopant, HSE06's median error was 32%, and the meta-GGAs' 19 to 34%. In HSE06, Mo in In₂O₃ got no mass, and counts as a miss. P in Ge was within 1%, Sn in In₂O₃ about 10% too light, C in GaAs 45% too heavy, and Nb in SrTiO₃ 65% too light. Two labs' masses for Al in ZnO themselves differ by a factor of 1.8. The rise of the absorption edge, or of the Fermi level over the valence edge, missed our check: for 10 donors in oxides and GaN, HSE06's was always above the measured one, by a median of 0.24 eV, or 82%, and the meta-GGAs' by 0.23 to 0.29 eV. It had the right order in 39 of the 41 pairs of one lab's samples that differ by over 0.05 eV. The gap's narrowing by carriers missed our check: for Si in β-Ga₂O₃ and Zn in GaAs, HSE06 gave only about 12% of that inferred from measurements, and the meta-GGAs about 5%. In our tests on F in ZnO and Al in Si, a cutoff of 620 eV with finer grids moved the meta-GGAs' change of gap, Fermi level and mass by at most 1%. For Al in 54 atoms of Si, a finer k-mesh moved HSE06's by 3%, 1% and under 1%. The array's shape matters. For 147 dopants in two shapes of cell, scaled to one concentration, r²SCAN's change of gap differed by a median of 0.012 eV (28% of it), and for one in ten by over 0.04 eV, or more than its own size. Between two shapes of cell, for 120 donors and acceptors in r²SCAN, the dopant's effect on the Fermi level differed by a median of 0.006 eV (2% of its depth), and for one in ten by over 0.04 eV (9%). Its effect on the mass differed by under 4% of the mass for nine in ten.", "r²SCAN, a meta-GGA": {"k_mesh": "3×3×3, through Γ", "spin": "It was run without spin.", "outcome": "Each dopant gives 1 free electron to the host's conduction band, or 4.9×10²⁰ cm⁻³.", "undoped_gap_eV": 1.749, "gap_change_eV": 0.008, "conduction_edge": {"shift_eV": -0.019, "weight_kept_percent": 100, "on_the_dopant_percent": 0.2}, "valence_edge": {"shift_eV": -0.027, "weight_kept_percent": 88, "on_the_dopant_percent": 0.0}, "free_electrons": {"with_the_dopant": {"fermi_level_above_the_conduction_edge_eV": 0.785, "fermi_level_above_the_valence_edge_eV": 2.542, "absorption_edge's_rise_eV": 0.795, "optical_mass_in_electron_masses": 0.355, "unscreened_plasma_energy_eV": 1.38}, "undoped_in_a_uniform_background": {"gap_change_eV": -0.001, "fermi_level_above_the_conduction_edge_eV": 0.789, "absorption_edge's_rise_eV": 0.791, "optical_mass_in_electron_masses": 0.353, "unscreened_plasma_energy_eV": 1.38}, "undoped_with_rigid_bands": {"fermi_level_above_the_conduction_edge_eV": 0.788, "absorption_edge's_rise_eV": 0.79, "optical_mass_in_electron_masses": 0.354, "optical_mass_by_axis": {"across c": 0.354, "along c": 0.354}, "unscreened_plasma_energy_eV": 1.38, "states_at_the_fermi_level_per_eV_cm3": 1.1e+21}}, "band_at_the_fermi_surface": {"slope_over_the_undoped_band's": 1.0, "with_only_the_seven_nearest_put_down_to_the_array": 1.0, "with_the_array's_own_slowing": 1.0, "weight_kept_percent": 99, "on_the_dopant_percent": 0.2, "on_the_replaced_atom_when_undoped_percent": 0.3}, "scattering_potential_for_electrons_eV_ang3": 22.0}, "TASK, a meta-GGA made for band gaps": {"k_mesh": "3×3×3, through Γ", "spin": "It was run without spin.", "outcome": "Each dopant gives 1 free electron to the host's conduction band, or 4.9×10²⁰ cm⁻³.", "undoped_gap_eV": 2.669, "gap_change_eV": -0.006, "conduction_edge": {"shift_eV": -0.037, "weight_kept_percent": 100, "on_the_dopant_percent": 0.2}, "valence_edge": {"shift_eV": -0.031, "weight_kept_percent": 88, "on_the_dopant_percent": 0.0}, "free_electrons": {"with_the_dopant": {"fermi_level_above_the_conduction_edge_eV": 0.712, "fermi_level_above_the_valence_edge_eV": 3.376, "absorption_edge's_rise_eV": 0.709, "optical_mass_in_electron_masses": 0.369, "unscreened_plasma_energy_eV": 1.35}, "undoped_in_a_uniform_background": {"gap_change_eV": -0.011, "fermi_level_above_the_conduction_edge_eV": 0.718, "absorption_edge's_rise_eV": 0.709, "optical_mass_in_electron_masses": 0.367, "unscreened_plasma_energy_eV": 1.36}, "undoped_with_rigid_bands": {"fermi_level_above_the_conduction_edge_eV": 0.714, "absorption_edge's_rise_eV": 0.716, "optical_mass_in_electron_masses": 0.369, "optical_mass_by_axis": {"across c": 0.366, "along c": 0.375}, "unscreened_plasma_energy_eV": 1.35, "states_at_the_fermi_level_per_eV_cm3": 1.2e+21}}, "band_at_the_fermi_surface": {"slope_over_the_undoped_band's": 1.0, "with_only_the_seven_nearest_put_down_to_the_array": 1.0, "with_the_array's_own_slowing": 1.0, "weight_kept_percent": 99, "on_the_dopant_percent": 0.1, "on_the_replaced_atom_when_undoped_percent": 0.3}, "scattering_potential_for_electrons_eV_ang3": 28.0}, "LAK, a meta-GGA made for gaps and bonding": {"k_mesh": "3×3×3, through Γ", "spin": "It was run without spin.", "outcome": "Each dopant gives 1 free electron to the host's conduction band, or 4.9×10²⁰ cm⁻³.", "undoped_gap_eV": 1.98, "gap_change_eV": 0.013, "conduction_edge": {"shift_eV": -0.015, "weight_kept_percent": 100, "on_the_dopant_percent": 0.3}, "valence_edge": {"shift_eV": -0.027, "weight_kept_percent": 88, "on_the_dopant_percent": 0.0}, "free_electrons": {"with_the_dopant": {"fermi_level_above_the_conduction_edge_eV": 0.759, "fermi_level_above_the_valence_edge_eV": 2.751, "absorption_edge's_rise_eV": 0.774, "optical_mass_in_electron_masses": 0.36, "unscreened_plasma_energy_eV": 1.37}, "undoped_in_a_uniform_background": {"gap_change_eV": 0.006, "fermi_level_above_the_conduction_edge_eV": 0.763, "absorption_edge's_rise_eV": 0.771, "optical_mass_in_electron_masses": 0.358, "unscreened_plasma_energy_eV": 1.37}, "undoped_with_rigid_bands": {"fermi_level_above_the_conduction_edge_eV": 0.762, "absorption_edge's_rise_eV": 0.764, "optical_mass_in_electron_masses": 0.359, "optical_mass_by_axis": {"across c": 0.357, "along c": 0.361}, "unscreened_plasma_energy_eV": 1.37, "states_at_the_fermi_level_per_eV_cm3": 1.2e+21}}, "band_at_the_fermi_surface": {"slope_over_the_undoped_band's": 1.0, "with_only_the_seven_nearest_put_down_to_the_array": 1.0, "with_the_array's_own_slowing": 1.0, "weight_kept_percent": 99, "on_the_dopant_percent": 0.2, "on_the_replaced_atom_when_undoped_percent": 0.4}, "scattering_potential_for_electrons_eV_ang3": 24.0}, "no_result": {"HSE06": "It wasn't run in this cell."}, "agreement": "The methods agree on the number of free carriers. At the undoped lattice the gap changes by no more than 0.01 eV in r²SCAN and TASK, and widens in LAK. Against the rigid bands', the optical mass changes by no more than 8% in r²SCAN, TASK and LAK."}, "run_times": ["PBEsol relaxation of a doped cell in VASP, 6 runs (63 atoms): 276 to 668 s each on 8 vCPUs (AMD EPYC).", "r²SCAN relaxation of a doped cell in VASP, 5 runs (63 to 175 atoms): 1,499 to 11,381 s each on 32 vCPUs (AMD EPYC, Intel Xeon).", "r²SCAN bands of the doped cell in VASP (175 atoms): 3,396 s on 32 vCPUs (AMD EPYC).", "r²SCAN bands of the undoped cell in VASP (175 atoms): 2,347 s on 32 vCPUs (AMD EPYC).", "r²SCAN bands of the undoped cell with carriers in a uniform background in VASP (175 atoms): 4,016 s on 32 vCPUs (Intel Xeon).", "TASK bands of the doped cell in VASP (175 atoms): 7,637 s on 32 vCPUs (AMD EPYC).", "TASK bands of the undoped cell in VASP (175 atoms): 14,621 s on 32 vCPUs (AMD EPYC).", "TASK bands of the undoped cell with carriers in a uniform background in VASP (175 atoms): 7,512 s on 32 vCPUs (AMD EPYC).", "LAK bands of the doped cell in VASP (175 atoms): 4,807 s on 32 vCPUs (Intel Xeon).", "LAK bands of the undoped cell in VASP (175 atoms): 4,769 s on 32 vCPUs (AMD EPYC).", "LAK bands of the undoped cell with carriers in a uniform background in VASP (175 atoms): 3,983 s on 32 vCPUs (AMD EPYC).", "r²SCAN stress of the doped cell in VASP (175 atoms): 8,319 s on 32 vCPUs (AMD EPYC).", "r²SCAN stress of the undoped cell in VASP (175 atoms): 6,287 s on 32 vCPUs (AMD EPYC)."]}